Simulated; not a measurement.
{"what": "The least recoil energy that knocks RuH off a surface, as in sputtering and in the ion step of plasma atomic layer etching", "surface": "Ru(0001), with a full layer of H in fcc hollows", "kick": "It's given to the group RuH, led by its Ru, with ligands that it shared with its neighbours, along the outward normal.", "series": "Other records change the material, its ending, the modifier, its coverage, the kicked atoms or the angle.", "method": "Born–Oppenheimer molecular dynamics in plane-wave PAW DFT, with r²SCAN in VASP, a cutoff of 400 eV and no dipole correction. It has a shifted 2×2 mesh, Gaussian smearing of 0.2 eV, whose free energy it follows, and the PAW files H and Ru.", "search": "The kicked atoms are given one common velocity, and the rest start still, at 0 K. Velocity Verlet moves them on VASP's forces, with no thermostat and a time step that keeps each move under about 0.1 Å. As bonds stretch, the electrons are solved again from spin-polarised starts, and a lower state is taken. A trial near the threshold then goes back to about where that state became the lower. The energy that it still gains is added to the outward motion of the kicked atoms and their ligands. A trial ends once the leading atom has turned back, or has come clear, with whatever it carries, by 2.5 Å more than the covalent radii's sum and at least 4 Å, or by 0.8 Å less once it's over the whole slab and pulled by under 0.2 eV/Å. One that does neither in 1.6 ps or 700 steps, or that nears the slab's next image, counts as not leaving. One that is clear counts as leaving if it has energy to spare. That is its kinetic energy along the normal, less the binding that remains and the numerical drift of the total energy, of which a hot molecule, or one with atoms that weren't kicked, is charged only its rise's share. The binding comes from the slab and the fragment calculated apart, each neutral and as it stands. Kicks are tried until one that takes it off and one that doesn't lie within 6%. That assumes that a stronger kick never does less, which can fail where the atom runs into others or can take them with it. Where that seemed likely, a weaker kick was tried too.", "limits": "This is one site and one direction, and counts only the first flight. What leaves is taken to be neutral, and the electrons stay in their lowest state that was found. Their total spin is free to change, which a real flight may be too quick for, and would then cost more. There are no vibrations, which would spread the threshold, and no spin–orbit coupling, which would lower it for a heavy open-shell atom. It isn't the ion energy at which sputtering begins, since an ion passes on only part of its energy, and that has to be turned outwards.", "check_against_measurements": "Three thresholds in r²SCAN were checked against electron-beam damage. A threshold's largest part is the energy to free an atom, which was checked by 24 elements' cohesive energies, without zero-point or spin–orbit terms. In r²SCAN those are a mean of 0.36 eV (6%) off, and the differences between elements 0.51 eV (25%), of which 94% have the right sign. The three thresholds meet the marks that were set beforehand, but those differences miss theirs, of 20%, so a comparison between elemental solids is rough. Ru's own cohesive energy is 6.36 eV, 5.7% under the measured one (Kittel, 2005). Its bonds to other elements weren't checked.", "slab": "Ru₆₄H₁₆, over 101 Å². The slab was cut from the bulk crystal, with 4 atomic layers. The lowest 2 are held at the bulk's places. Its lattice is r²SCAN+rVV10's, from our DFT code. Its free atoms were relaxed in r²SCAN in VASP, to a largest force of 0.04 eV/Å.", "threshold_in_r²SCAN": {"eV": 8.41, "between_eV": [8.181, 8.631], "found": "where the spare energy vanishes, by interpolation", "the_Ru_leaves_just_above_it_as": "Ru"}, "the_kicked_atoms": {"about": "In r²SCAN, before the kick. Bonds are judged by distance, up to 1.25 times the covalent radii's sum, but none is counted between a compound's cations, and only one for an H on a non-metal. Bader's charges scatter by about 0.1 e between like atoms.", "kicked_mass_Da": 102.1, "depth_of_the_Ru_under_the_highest_atom_Å": 1.04, "bonds_to_the_rest_Å": {"Ru–Ru": [2.62, 2.62, 2.62, 2.7, 2.7, 2.7, 2.7, 2.7, 2.7], "Ru–H": [1.87, 1.87], "H–Ru": [1.87, 1.87]}, "bonds_within_the_group_Å": {"Ru–H": [1.87]}, "in_the_way": "Going straight, a kicked Ru would pass 1.56 Å from H 67. They're 1.87 Å apart at rest, and their covalent radii sum to 1.77. So it probably has to squeeze past, and the threshold may not be a measure of its bonds alone.", "Bader_charges_e": {"the_kicked_Ru": 0.18, "the_whole_group": -0.04, "mean_of_the_atoms_that_hold_it": {"H": -0.21, "Ru": 0.13}}}, "frozen_removal_energy": {"about": "The energy to take the kicked atoms far away with every atom frozen, theirs and the slab's, as single points on the r²SCAN structure. The slab and the free atoms are each neutral, and each the lowest that a few starting spins led to. The other methods start from r²SCAN's electronic states, and only rVV10 has long-range dispersion. Nothing relaxes, so it's more than a desorption energy.", "eV": {"r²SCAN": 8.63, "r²SCAN+rVV10": 9.09, "PBEsol": 10.28, "RPBE": 7.74}, "the_methods": "agree that it costs energy", "spread_eV": 2.54, "spread_%_of_r²SCAN's": 29.4, "moments_in_r²SCAN_μB": {"free RuH": 3, "the slab that is left": 0.0}}, "trials_in_r²SCAN": [{"kick_eV": 8.181, "outcome": "Ru comes clear, but would fall back", "kicked_atoms_that_the_Ru_left_behind": ["H"], "after_fs": 393, "steps_calculated": 184, "highest_rise_of_the_group's_centre_Å": 4.27, "kinetic_energy_along_the_normal_eV": 0.0, "binding_that_remains_eV": 0.23, "spare_eV": -0.21, "gained_by_changes_of_spin_state_eV": 0.02, "drift_of_the_total_energy_%_of_the_kick": -0.2}, {"kick_eV": 8.631, "outcome": "Ru leaves", "kicked_atoms_that_the_Ru_left_behind": ["H"], "after_fs": 216, "steps_calculated": 101, "highest_rise_of_the_group's_centre_Å": 4.27, "kinetic_energy_along_the_normal_eV": 0.46, "binding_that_remains_eV": 0.22, "spare_eV": 0.21, "gained_by_changes_of_spin_state_eV": 0.06, "drift_of_the_total_energy_%_of_the_kick": 0.4}, {"kick_eV": 12.38, "outcome": "Ru leaves", "kicked_atoms_that_the_Ru_left_behind": ["H"], "after_fs": 116, "steps_calculated": 57, "highest_rise_of_the_group's_centre_Å": 4.18, "kinetic_energy_along_the_normal_eV": 4.23, "binding_that_remains_eV": 0.26, "spare_eV": 3.96, "gained_by_changes_of_spin_state_eV": 0.05, "drift_of_the_total_energy_%_of_the_kick": 0.0}], "the_slowest_flight_that_left": {"about": "In r²SCAN, after the kick of 8.631 eV. The rise, the kinetic energy and the pull are along the normal, for the centre of mass of the kicked atoms with any ligands that hung on them, less any that have broken away. Their moment is that within the PAW spheres, which hold only part of it.", "columns": ["fs", "rise_Å", "kinetic_energy_eV", "the_cell's_potential_energy_eV", "pull_back_eV_per_Å", "moment_μB"], "rows": [[13.99, 0.55, 7.43, 1.03, 3.07, 0.0], [27.19, 1.02, 6.27, 2.16, 2.32, 1.86], [42.59, 1.53, 5.17, 3.3, 2.32, 2.25], [59.77, 2.04, 4.02, 4.46, 2.62, 2.25], [79.57, 2.53, 2.57, 5.9, 3.0, 2.39], [105.97, 3.03, 1.43, 7.11, 2.0, 2.83], [140.86, 3.5, 0.73, 7.74, 1.41, 3.16], [187.72, 4.0, 0.53, 7.83, 0.68, 3.37]], "hardest_pull_eV_per_Å": 3.08, "at_a_rise_of_Å": 2.32, "as_Ru_comes_clear": {"angle_from_the_normal_deg": 2, "kinetic_energy_of_its_sideways_motion_eV": 0.0, "kinetic_energy_of_the_slab_eV": 0.17, "largest_move_of_an_atom_of_the_slab_Å": 0.26}}, "tests_of_the_method": {"The frozen removal energy in r²SCAN on a shifted 3×3 mesh": {"eV": 8.66, "difference_eV": 0.03, "difference_%": 0.3}}, "structure": {"about": "In Å, with atoms counted from 0.", "cell": [[10.788, 0.0, 0.0], [-5.394, 9.343, 0.0], [0.0, 0.0, 21.4]], "symbols": ["Ru", "Ru", "Ru", "Ru", "Ru", "Ru", "Ru", "Ru", "Ru", "Ru", "Ru", "Ru", "Ru", "Ru", "Ru", "Ru", "Ru", "Ru", "Ru", "Ru", "Ru", "Ru", "Ru", "Ru", "Ru", "Ru", "Ru", "Ru", "Ru", "Ru", "Ru", "Ru", "Ru", "Ru", "Ru", "Ru", "Ru", "Ru", "Ru", "Ru", "Ru", "Ru", "Ru", "Ru", "Ru", "Ru", "Ru", "Ru", "Ru", "Ru", "Ru", "Ru", "Ru", "Ru", "Ru", "Ru", "Ru", "Ru", "Ru", "Ru", "Ru", "Ru", "Ru", "Ru", "H", "H", "H", "H", "H", "H", "H", "H", "H", "H", "H", "H", "H", "H", "H", "H"], "positions": [[0.0, 1.557, 2.0], [-1.348, 3.893, 2.0], [-2.697, 6.228, 2.0], [-4.045, 8.564, 2.0], [2.697, 1.557, 2.0], [1.348, 3.893, 2.0], [0.0, 6.228, 2.0], [-1.348, 8.564, 2.0], [5.394, 1.557, 2.0], [4.045, 3.893, 2.0], [2.697, 6.228, 2.0], [1.348, 8.564, 2.0], [8.091, 1.557, 2.0], [6.743, 3.893, 2.0], [5.394, 6.228, 2.0], [4.045, 8.564, 2.0], [1.348, 0.779, 4.126], [0.0, 3.114, 4.126], [-1.348, 5.45, 4.126], [-2.697, 7.786, 4.126], [4.045, 0.779, 4.126], [2.697, 3.114, 4.126], [1.348, 5.45, 4.126], [0.0, 7.786, 4.126], [6.743, 0.779, 4.126], [5.394, 3.114, 4.126], [4.045, 5.45, 4.126], [2.697, 7.786, 4.126], [9.44, 0.779, 4.126], [8.091, 3.114, 4.126], [6.743, 5.45, 4.126], [5.394, 7.786, 4.126], [-0.001, 1.559, 6.236], [-1.351, 3.894, 6.236], [-2.698, 6.23, 6.237], [-4.048, 8.566, 6.236], [2.695, 1.559, 6.236], [1.347, 3.893, 6.237], [-0.002, 6.23, 6.236], [-1.35, 8.565, 6.237], [5.393, 1.559, 6.236], [4.043, 3.894, 6.236], [2.696, 6.23, 6.236], [1.346, 8.566, 6.236], [8.089, 1.559, 6.236], [6.741, 3.893, 6.236], [5.391, 6.23, 6.236], [4.044, 8.565, 6.236], [1.346, 0.779, 8.344], [-0.002, 3.116, 8.342], [-1.35, 5.451, 8.344], [-2.7, 7.787, 8.343], [4.043, 0.78, 8.344], [2.696, 3.116, 8.344], [1.346, 5.452, 8.345], [-0.001, 7.787, 8.345], [6.74, 0.78, 8.344], [5.392, 3.116, 8.342], [4.043, 5.451, 8.344], [2.694, 7.787, 8.343], [9.438, 0.78, 8.344], [8.09, 3.116, 8.344], [6.74, 5.451, 8.344], [5.393, 7.787, 8.344], [9.437, 2.337, 9.378], [8.089, 4.673, 9.377], [-4.047, 7.007, 9.378], [10.786, 0.001, 9.379], [1.348, 2.337, 9.377], [-0.002, 4.672, 9.378], [-1.352, 7.009, 9.378], [2.697, 0.002, 9.378], [4.045, 2.337, 9.378], [2.696, 4.672, 9.379], [1.348, 7.009, 9.38], [5.391, 0.003, 9.378], [6.741, 2.338, 9.377], [5.392, 4.671, 9.378], [4.045, 7.009, 9.378], [8.089, 0.002, 9.378]], "held_atoms": [0, 1, 2, 3, 4, 5, 6, 7, 8, 9, 10, 11, 12, 13, 14, 15, 16, 17, 18, 19, 20, 21, 22, 23, 24, 25, 26, 27, 28, 29, 30, 31], "kicked_atoms": [48, 68], "direction_of_the_kick": [0, 0, 1], "moves_of_over_0.2_Å_by_the_end_of_the_trial_at_8.631_eV": {"Ru 48": [0.02, 0.05, 4.32], "H 64": [0.21, -0.11, 0.04], "H 67": [-0.02, 0.02, -0.26], "H 68": [-0.01, -0.03, -0.2], "H 71": [0.01, 0.0, -0.24], "H 72": [-0.17, -0.1, 0.04]}}, "run_times": ["r²SCAN relaxation in VASP (80 atoms): 1,401 s on 32 vCPUs (AMD EPYC).", "single point in VASP (r²SCAN), 7 runs (78 to 80 atoms): 320 to 778 s each on 32 vCPUs (AMD EPYC, Intel Xeon).", "single points of a free atom or molecule in VASP, in several spin states (r²SCAN), 2 runs (1 to 2 atoms): 470 to 631 s each on 16 vCPUs (AMD EPYC).", "a leg of a r²SCAN trajectory in VASP, 20 runs (80 atoms): 2,596 to 9,111 s each on 32 vCPUs (AMD EPYC, Intel Xeon).", "single points in VASP (r²SCAN, r²SCAN+rVV10, PBEsol, RPBE), 2 runs (78 to 80 atoms): 422 to 503 s each on 32 vCPUs (AMD EPYC, Intel Xeon).", "single points of a free atom or molecule in VASP, in several spin states (r²SCAN, r²SCAN+rVV10, PBEsol, RPBE) (2 atoms): 479 s on 16 vCPUs (AMD EPYC).", "r²SCAN single point in VASP, with Bader's charges by critic2 (80 atoms): 212 s on 32 vCPUs (AMD EPYC)."]}